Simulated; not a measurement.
{"formula": "NaBr", "space_group": "Fm-3m", "property": "surface energy and band edges", "of": {"face": "(1 1 0)", "termination": "half a plane of NaBr, with NaBr at 2.09 Å beneath it as cut"}, "method": {"name": "r²SCAN+rVV10 on a slab, with HSE06 for the band edges that are marked so", "program": "dft", "known_error": "In our tests on ten faces, ionisation energies were on average 0.4 eV off in HSE06 and 0.8 in r²SCAN, and up to 1.1 and 1.7 too low (MgO), and seven faces' affinities 0.3 and 0.4 eV off on average, and up to 0.9 and 1.2; the surface energy is untested."}, "notes": ["The cut leaves half of one plane on each side, and a face that ends in a whole plane can have very different values.", "The cut breaks 16.3 Na–Br (2.95 Å) bonds per nm², for the two new faces together.", "The slab is bare and stoichiometric. A learned potential (PET-OMat) chose its cut and starting positions, from which r²SCAN+rVV10 relaxed it, with its middle held. A reconstruction may have been missed.", "The remaining notes are on the crystal's structure and ground state.", "The gap of a halide in r²SCAN+rVV10 is typically 25 to 35% too narrow, by our tests."], "structure": {"cell": {"a": 5.897}, "sites": [["Na", "4a", 0, 0, 0], ["Br", "4b", 0.5, 0.5, 0.5]], "relaxed_in": "r²SCAN+rVV10", "starting_structure": "a measured one from the Crystallography Open Database", "slab": {"atoms": 40, "thickness_A": 20.9, "surface_cell": {"a": 5.9, "b": 8.34, "gamma": 90.0}}}, "values": {"surface_energy_J_per_m2": 0.35, "ionisation_energy_eV": 6.61, "electron_affinity_eV": 1.62, "ionisation_energy_hse06_eV": 7.07, "electron_affinity_hse06_eV": 1.58, "gap_at_face_eV": 4.99, "tensile_surface_stress_averaged_over_directions_N_per_m": 0.2, "outer_atoms_move_out_from_slab_middle_A": {"Na": -0.2, "Br": 0.01}}, "measured": ["Measured on NaBr (Fm-3m): electron affinity 0.4 eV (experimental parameter quoted from the review by Poole et al.).", "Measured on NaBr (Fm-3m): surface energy 0.178 J/m² ((001) face, extrapolated to 0 K, cleavage or contact angle)."], "ground_state": {"method": "r²SCAN+rVV10", "program": "dft", "energy_above_hull_meV_per_atom": 0, "magnetic_order": "none"}, "notes_on_the_results": {"notes": ["Another cut of this face gives 0.4 J/m²."]}, "run_times": {"this_property": ["The learned potential PET-OMat, first guess at the structure, which DFT may not use (2 atoms): 8 s on 4 vCPUs (AMD EPYC).", "The learned potential PET-OMat, screening and relaxations of candidate slabs, 3 runs (at most 128 atoms): from 17 s (1 face) to 36 s (7 faces) on 16 vCPUs (AMD EPYC), summing to 80 s.", "r²SCAN+rVV10 relaxation in a fixed cell, 3 runs (cell with vacuum): from 15 s (10 atoms, 16 k-points, 3 steps) to 19 s (14 atoms, 12 k-points, 4 steps) on 4 vCPUs (Intel Xeon), summing to 53 s.", "r²SCAN+rVV10 relaxation in a fixed cell, 7 runs (cell with vacuum): from 9 s (20 atoms, 12 k-points, 3 steps) to 43 s (48 atoms, 6 k-points, 3 steps) on 16 vCPUs (Intel Xeon), summing to 2.7 min.", "r²SCAN+rVV10 single point, 13 runs: from 6 s (2 atoms, 225 k-points) to 52 s (28 atoms, 6 k-points, cell with vacuum) on 4 vCPUs (Intel Xeon), summing to 4.0 min.", "r²SCAN+rVV10 single point, 7 runs (cell with vacuum): from 13 s (48 atoms, 3 k-points) to 69 s (64 atoms, 8 k-points) on 16 vCPUs (Intel Xeon), summing to 3.3 min.", "r²SCAN+rVV10 single point with band energies, 5 runs (cell with vacuum): from 9 s (14 atoms, 25 k-points, bands at 23 k-points) to 2.0 min (64 atoms, 8 k-points, bands at 18 k-points) on 16 vCPUs (Intel Xeon), summing to 4.1 min.", "r²SCAN+rVV10 single point with band energies (2 atoms, 5×5×5 k-mesh, bands at 1 k-point): 6 s on 4 vCPUs (Intel Xeon).", "HSE06 single point with band energies (2 atoms, 5×5×5 k-mesh, bands at 1 k-point): 4 s on 16 vCPUs (AMD EPYC).", "HSE06 single point, 5 runs (cell with vacuum): from 7 s (10 atoms, 9 k-points) to 1.8 min (48 atoms, 3 k-points) on 16 vCPUs (Intel Xeon), summing to 4.1 min.", "Together these used 4.5 vCPU-hours.", "These runs were for 5 cuts of its faces together."]}}